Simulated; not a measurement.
{"formula": "Sc3AlTe6", "space_group": "Cmc2_1", "property": "Bader charges", "method": {"name": "r²SCAN+rVV10, with Bader's analysis of the density", "program": "our DFT code", "known_error": "In our tests on over 100 crystals, our DFT code's and VASP's mean charges of an element differed by 0.01 e in the median, and by about 0.3 e at most, in perchlorates, where our DFT code's match a calculation with all the electrons."}, "notes": ["Sites are numbered by element in the order of the structure's list, and are given only where an element's atoms differ by 0.05 e or more.", "A Bader charge is not an oxidation state: in a salt it's usually smaller, and in an alloy it also counts how the atoms share the space.", "Our own script averages the atoms' charges, and gives any maximum of the density on a bond between two like atoms of a non-metal or metalloid to those atoms.", "The values leave out spin–orbit coupling.", "The remaining notes are on the crystal's structure and ground state.", "Without spin–orbit coupling, a narrow gap in r²SCAN+rVV10 of a compound of Sb, Te, Hg or Tl can be too wide as well as too narrow."], "structure": {"cell": {"a": 11.592, "b": 14.324, "c": 6.958}, "sites": [["Sc", "4a", 0, 0.0934, 0], ["Sc", "8b", 0.1811, 0.4038, 0.1081], ["Al", "4a", 0, 0.2921, 0.6408], ["Te", "4a", 0, 0.2798, 0.2681], ["Te", "4a", 0, 0.4605, 0.7932], ["Te", "8b", 0.1644, 0.0384, 0.3017], ["Te", "8b", 0.1728, 0.2245, 0.8347]], "relaxed_in": "r²SCAN+rVV10", "starting_structure": "a calculated one from the Alexandria database"}, "values": {"mean_charges_e": {"Sc": 1.68, "Al": 1.99, "Te": -1.17}, "charges_of_unlike_sites_e": {"Te1": -1.2, "Te2": -1.26, "Te3": -1.09, "Te4": -1.2}, "mean_basin_volumes_Å3": {"Sc": 12.4, "Al": 8.5, "Te": 40.5}}, "ground_state": {"method": "r²SCAN+rVV10", "program": "our DFT code", "energy_above_hull_meV_per_atom": 104, "magnetic_order": "none"}, "run_times": {"this_property": ["Our DFT code, r²SCAN+rVV10 single point with Bader charges (20 atoms, 64 k-points): 19 s on 16 vCPUs (AMD EPYC)."]}}